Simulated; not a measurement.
{"formula": "Cs5O2", "space_group": "C2/c", "property": "Bader charges", "method": {"name": "r²SCAN+rVV10, with Bader's analysis of the density", "program": "our DFT code", "known_error": "In our tests on over 100 crystals, our DFT code's and VASP's mean charges of an element differed by 0.01 e in the median, and by about 0.3 e at most, in perchlorates, where our DFT code's match a calculation with all the electrons."}, "notes": ["Sites are numbered by element in the order of the structure's list, and are given only where an element's atoms differ by 0.05 e or more.", "A Bader charge is not an oxidation state: in a salt it's usually smaller, and in an alloy it also counts how the atoms share the space.", "Our own script averages the atoms' charges, and gives any maximum of the density on a bond between two like atoms of a non-metal or metalloid to those atoms.", "Electrons between the atoms, as in an electride, count as an atom's unless the density has a maximum there."], "caution": "The crystal's structure or ground state is in some doubt; see the notes after the results.", "structure": {"cell": {"a": 24.352, "b": 7.741, "c": 7.382, "beta": 111.47}, "sites": [["Cs", "4e", 0, 0.0449, 0.25], ["Cs", "8f", 0.0651, 0.3751, 0.6646], ["Cs", "8f", 0.1632, 0.2058, 0.2245], ["O", "8f", 0.0535, 0.2658, 0.0321]], "relaxed_in": "r²SCAN+rVV10", "starting_structure": "a calculated one from the Alexandria database"}, "values": {"mean_charges_e": {"Cs": 0.58, "O": -1.44}, "charges_of_unlike_sites_e": {"Cs1": 0.73, "Cs2": 0.69, "Cs3": 0.38}, "mean_basin_volumes_Å3": {"Cs": 56.5, "O": 20.5}}, "ground_state": {"method": "r²SCAN+rVV10", "program": "our DFT code", "energy_above_hull_meV_per_atom": 45, "magnetic_order": "none"}, "notes_on_the_results": {"notes": ["The remaining notes are on the crystal's structure and ground state.", "The crystal's relaxation moved far from the starting structure."]}, "run_times": {"this_property": ["Our DFT code, r²SCAN+rVV10 single point with Bader charges (14 atoms, 135 k-points): 23 s on 16 vCPUs (Intel Xeon)."]}}